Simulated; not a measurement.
{"formula": "CuGaAl4", "space_group": "I4_1/amd", "property": "plasma frequency and Fermi velocity", "method": {"name": "r²SCAN", "program": "The DFT code and BoltzTraP2 26.3.1", "known_error": "In our tests on 28 metals, its plasma frequencies missed the measured ones by 13% in the median and were mostly too high, most of all in the magnets Fe and FeSn, at 1.7 and 2.6 times the measured."}, "notes": ["BoltzTraP2 interpolated the bands from 1590 irreducible k-points. The sums over the Fermi surface are at 300 K, without spin–orbit coupling. The plasma frequency is Drude's, unscreened. All electrons are taken to have one mean free path λ, which isn't calculated. Correlations that make electrons heavier are left out."], "structure": {"origin_choice": 2, "cell": {"a": 5.921, "c": 11.663}, "sites": [["Cu", "4a", 0, 0.75, 0.125], ["Ga", "4b", 0, 0.25, 0.375], ["Al", "16f", 0.2328, 0, 0]], "relaxed_in": "r²SCAN", "starting_structure": "a calculated one from the Alexandria database"}, "values": {"plasma_frequency_eV": 5.88, "rms_fermi_velocity_1e5_m_per_s": 9.69, "resistivity_times_mean_free_path_1e-16_ohm_m2": 14.6, "lowest_plasma_frequency_eV": 5.51, "highest_plasma_frequency_eV": 6.05, "resistivity_times_mean_free_path_along_best_axis_1e-16_ohm_m2": 14.0, "resistivity_times_mean_free_path_along_worst_axis_1e-16_ohm_m2": 16.1}, "ground_state": {"method": "r²SCAN", "program": "dft", "energy_above_hull_meV_per_atom": 19, "magnetic_order": "none"}, "notes_on_the_results": {"notes": ["The plasma frequency is 6.05 eV in the ab plane and 5.51 along c, with a root mean square of 5.88. On their own k-mesh, these sums have 0.24 states per eV and atom at the Fermi level.", "The resistivity times λ is 14.0 × 10⁻¹⁶ Ω m² in the ab plane and 16.1 along c, with a harmonic mean of 14.6.", "The remaining notes are on the crystal's structure and ground state.", "The crystal's relaxation began in space group Imma with 12 atoms in the primitive cell, and ended within 0.03 Å of the higher symmetry of space group I4_1/amd."]}, "run_times": {"this_property": ["r²SCAN single point with band energies (12 atoms, 245 k-points, bands at 46 k-points): 13 s on 4 vCPUs (AMD EPYC).", "r²SCAN single point with band energies, 9 runs (12 atoms, 245 k-points): from 8 s (bands at 105 k-points) to 19 s (bands at 795 k-points) on 16 vCPUs (AMD EPYC), summing to 2.3 min.", "BoltzTraP2, band interpolation and Boltzmann transport, 5 runs (12 atoms): from 15 s (9 bands, 278 irreducible k-points) to 30 s (9 bands, 1,590 irreducible k-points) on 4 vCPUs (Intel Xeon), summing to 1.7 min.", "Together these used 45 vCPU-minutes."]}}